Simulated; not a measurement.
{"formula": "Rb2PdBr3F", "space_group": "Amm2", "property": "Bader charges", "method": {"name": "r²SCAN+rVV10, with Bader's analysis of the density", "program": "our DFT code", "known_error": "In our tests on over 100 crystals, our DFT code's and VASP's mean charges of an element differed by 0.01 e in the median, and by about 0.3 e at most, in perchlorates, where our DFT code's match a calculation with all the electrons."}, "notes": ["Sites are numbered by element in the order of the structure's list, and are given only where an element's atoms differ by 0.05 e or more.", "A Bader charge is not an oxidation state: in a salt it's usually smaller, and in an alloy it also counts how the atoms share the space.", "Our own script averages the atoms' charges, and gives any maximum of the density on a bond between two like atoms of a non-metal or metalloid to those atoms.", "The remaining notes are on the crystal's structure and ground state.", "In our tests on compounds of Rh, Ir, Pd, Pt or Au with oxygen or a halogen, the gap in r²SCAN+rVV10 was typically 30 to 50% narrower than HSE06's, which may itself be too wide."], "values": {"mean_charges_e": {"Rb": 0.86, "Pd": 0.55, "Br": -0.51, "F": -0.75}, "charges_of_unlike_sites_e": {"Br1": -0.47, "Br2": -0.52}, "mean_basin_volumes_Å3": {"Rb": 26.6, "Pd": 22.3, "Br": 37.0, "F": 16.0}}, "structure": {"cell": {"a": 4.163, "b": 9.128, "c": 11.007}, "sites": [["Rb", "4d", 0, 0.2057, 0], ["Pd", "2b", 0.5, 0, 0.2457], ["Br", "2b", 0.5, 0, 0.4632], ["Br", "4e", 0.5, 0.2309, 0.7448], ["F", "2b", 0.5, 0, 0.0594]], "relaxed_in": "r²SCAN+rVV10", "starting_structure": "a calculated one, made by putting other elements into a structure from the Materials Project or the Crystallography Open Database and relaxing it with the learned potential PET-OMat"}, "ground_state": {"method": "r²SCAN+rVV10", "program": "our DFT code", "energy_above_hull_meV_per_atom": 11, "magnetic_order": "none"}, "notes_on_the_results": {"notes": ["The basins leave out 3% of the cell, where the density is under 0.001 electrons per bohr³."]}, "run_times": {"this_property": ["Our DFT code, r²SCAN+rVV10 single point with Bader charges (7 atoms, 192 k-points): 23 s on 4 vCPUs (Intel Xeon)."]}}